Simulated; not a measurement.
{"formula": "MnPd5In4", "space_group": "P4/mmm", "property": "magnetic moments under pressure", "method": {"name": "r²SCAN, from cells of slightly less and more volume with the shape and atoms relaxed, at 0 K", "program": "dft", "known_error": "In our tests of r²SCAN on three strongly magnetic metals, the net moment's fall with pressure was within 12% of the measured one in two of them, but three times too small in YFe₂, and in 29 crystals whose d ln m/d ln V was 1 or more, another meta-GGA found no magnetic order in half, and typically differed by a factor of two in the rest."}, "notes": ["The remaining notes are on the crystal's structure and ground state.", "r²SCAN can give a metal moments that are too large, or that the real one lacks, and can choose the wrong order."], "values": {"log_moment_slope_with_log_volume": 0.29, "hydrostatic_bulk_modulus_GPa": 134}, "structure": {"cell": {"a": 3.249, "c": 16.066}, "sites": [["Mn", "1a", 0, 0, 0], ["Pd", "1d", 0.5, 0.5, 0.5], ["Pd", "2h", 0.5, 0.5, 0.0922], ["Pd", "2h", 0.5, 0.5, 0.2946], ["In", "2g", 0, 0, 0.1919], ["In", "2g", 0, 0, 0.3972]], "relaxed_in": "r²SCAN", "starting_structure": "a calculated one from the Alexandria database"}, "ground_state": {"method": "r²SCAN", "program": "dft", "energy_above_hull_meV_per_atom": 18, "magnetic_order": "ferromagnetic"}, "notes_on_the_results": {"notes": ["With 2% less and more volume (steps of 0.02 in ln V), and the shape and atoms relaxed, in the same magnetic order, the pressure changes by +2.81 and −2.53 GPa, which is a bulk modulus of 134 GPa. Each 1% of volume changes a by 0.35% and c by 0.31%.", "The integral of the spin density's size, which is 0.48 μB per atom, changes by −0.58% when squeezed and by +0.58% when stretched, so d ln m/d ln V is 0.29. The net moment changes by −0.022 and +0.020 μB per formula unit."]}, "run_times": {"this_property": ["r²SCAN relaxation in a fixed cell, 7 runs (10 atoms, 484 k-points, spin-polarised): from 14 s (1 step) to 39 s (3 steps) on 16 vCPUs, summing to 2.4 min."]}}